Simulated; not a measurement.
{"material": "amorphous Hf₅₅Ba₃₉La₆ oxide", "family": "optical oxide films and glasses", "design": {"base": "Hf", "second": "Ba", "second_percent": 39, "third": "La", "third_percent": 6, "fourth": null, "fourth_percent": 0}, "nominal_atomic_percent": {"Ba": 15.12, "Hf": 21.32, "La": 2.33, "O": 61.24}, "method": "One cell of this glass, which learned potentials quenched from the melt and DFT then relaxed. One cell's values scatter about the glass's. Springs kept the hot anions from pairing. So fast a quench leaves more disorder than a real glass has, and the composition may really crystallise or unmix. VASP then calculated the cells in r²SCAN+rVV10 at one k-point, without spin. A cell counts as relaxed if no force is over 0.15 eV/Å. A learned potential proposes how the ions follow a strain or a field, and directions in which it slides are pinned. That can leave one cell's modulus a fifth too high. The moduli are Voigt's averages, an upper bound. Neighbours are counted within 1.32 times the cation's usual distance to its three nearest anions, and their means are over the cations. The mean bond length averages each kind of bond's median. The formation energy is from the elements' crystals and molecules, whose runs had their own cutoff and k-meshes, with no correction. The electrons' responses are plain r²SCAN's. The spectrum is of independent electrons on a finer mesh, with the empty bands raised by HSE06's shift. Tauc's line is fitted where α is 30,000 to 200,000 per cm, and no gap is given where it ends well below the cells' lowest transitions. The index is at 633 nm, from ε∞ in a finite field, with that spectrum's dispersion.", "check_against_measurements": {"summary": "Against measurements on dense films and bulk glasses of oxides and oxynitrides, this method's mean error, and its root-mean-square error in a change, were: density 1% low and 5% (45 cases); Young's modulus 18% low and 21% (29 cases); index 1% high and 3% (34 cases); dielectric constant κ 3% low and 37% (76 cases); Tauc gap 13% low and 23% (31 cases, and 1 with no value). Over amorphous materials of all sorts, they were 1% high and 2% for 50 bond lengths, and 1% high and 13% for 53 coordination numbers. No formation energy or thermal conductivity was compared.", "properties": {"density": {"bar": "met", "least_change_taken_as_resolved": "12%"}, "Young's modulus": {"bar": "missed, with an error in a change of 21% (23% among films), against a bar of 11% and 64% for predicting no change", "least_change_taken_as_resolved": "26%"}, "refractive index": {"bar": "missed, with an error in a change of 4.1% among films, against a bar of 3.5% and 19% for predicting no change", "least_change_taken_as_resolved": "7%"}, "dielectric constant κ": {"bar": "missed, with an error in a change of 37% (45% among films), against a bar of 15% and 90% for predicting no change", "least_change_taken_as_resolved": "57%"}, "Tauc gap": {"bar": "missed, with an error in a change of 23%, against a bar of 9% and 39% for predicting no change", "least_change_taken_as_resolved": "26%"}, "mean bond length": {"bar": "missed, with an error in a change of 2.7% among films, against a bar of 2% and 22% for predicting no change", "least_change_taken_as_resolved": "4%"}, "mean coordination number": {"bar": "missed, with an error in a change of 13% (15% among films), against a bar of 10% and 69% for predicting no change", "least_change_taken_as_resolved": "17%"}}}, "atoms_in_the_cell": {"Ba": 15, "Hf": 21, "La": 2, "O": 60}, "density_g_per_cm3": 7.174, "youngs_modulus_gpa": 73.577, "mean_coordination": 6.342, "mean_bond_length_angstrom": 2.415, "formation_energy_ev_per_atom": -3.553, "static_dielectric_constant": 14.383, "refractive_index": 1.926, "tauc_gap_ev": 5.491, "bulk_modulus_gpa": 67.116, "shear_modulus_gpa": 27.928, "electronic_dielectric_constant": 3.61, "hse06_gap_between_levels_at_gamma_ev": 4.996, "failures": [], "structure_from_the_learned_potential": {"cubic_cell_side_angstrom": 11.845, "positions_angstrom": {"Ba": [[1.915, 4.361, 8.069], [2.677, 6.856, 11.13], [11.351, 9.793, 6.172], [10.567, 1.698, 8.365], [7.182, 8.323, 5.727], [4.356, 10.384, 4.801], [4.679, 11.312, 10.736], [7.031, 5.779, 0.362], [10.786, 0.741, 2.004], [7.237, 4.156, 6.673], [9.453, 6.589, 8.673], [5.089, 1.029, 7.348], [6.914, 1.903, 1.837], [11.6, 10.057, 10.984], [1.847, 6.353, 5.291]], "Hf": [[10.671, 6.85, 0.378], [9.495, 4.349, 3.188], [1.832, 11.694, 8.31], [0.672, 4.676, 2.262], [5.083, 3.942, 9.887], [2.91, 8.848, 7.67], [3.762, 3.37, 0.818], [1.674, 2.074, 10.6], [8.233, 9.893, 2.43], [10.773, 4.436, 5.999], [7.535, 2.145, 9.892], [8.286, 10.745, 7.97], [8.076, 10.819, 11.123], [1.408, 8.628, 2.436], [10.112, 7.48, 3.556], [1.405, 1.823, 5.406], [4.266, 3.015, 4.384], [5.084, 9.238, 1.653], [4.017, 6.354, 2.677], [5.107, 6.572, 8.241], [10.855, 3.617, 11.493]], "La": [[2.52, 0.621, 2.306], [8.217, 0.833, 5.263]], "O": [[9.646, 11.704, 6.657], [6.848, 9.848, 0.709], [2.141, 3.37, 2.126], [3.964, 9.049, 0.032], [6.472, 9.543, 3.35], [4.677, 4.618, 7.938], [3.289, 1.087, 4.686], [7.202, 0.705, 11.376], [0.109, 8.176, 3.91], [3.096, 3.781, 10.655], [9.446, 11.188, 9.674], [1.201, 9.723, 8.505], [9.322, 3.088, 4.739], [4.319, 11.025, 2.251], [4.814, 8.293, 7.109], [0.302, 2.025, 0.212], [0.132, 2.943, 6.549], [5.181, 6.091, 10.163], [9.297, 7.992, 1.748], [5.628, 7.264, 2.012], [9.013, 9.015, 7.449], [8.401, 11.811, 3.112], [9.191, 9.157, 4.137], [7.097, 4.05, 9.562], [0.577, 8.021, 0.761], [9.354, 5.957, 4.664], [1.125, 10.528, 2.104], [0.846, 0.309, 9.971], [2.597, 1.705, 8.664], [9.423, 10.651, 0.792], [0.988, 0.22, 6.589], [5.939, 2.347, 5.181], [6.897, 11.058, 6.415], [10.324, 7.936, 10.648], [5.635, 3.484, 0.034], [9.631, 5.321, 11.414], [10.663, 5.952, 2.322], [0.646, 1.261, 3.752], [10.653, 3.418, 1.789], [3.628, 10.787, 8.133], [3.412, 8.399, 2.958], [4.446, 5.069, 4.108], [0.27, 3.412, 9.867], [3.89, 5.37, 1.013], [3.123, 1.461, 0.107], [9.375, 2.49, 10.721], [6.946, 6.491, 7.564], [11.752, 5.933, 6.808], [0.331, 5.264, 0.283], [7.809, 4.231, 2.313], [4.541, 2.415, 2.477], [2.695, 3.441, 5.606], [2.929, 6.984, 8.451], [2.232, 8.91, 5.89], [9.549, 4.172, 7.503], [5.451, 1.974, 9.581], [1.874, 6.308, 2.678], [7.819, 1.421, 8.093], [11.824, 4.518, 4.148], [6.922, 10.366, 9.498]]}}, "structure_relaxed_by_dft": {"cubic_cell_side_angstrom": 11.771, "positions_angstrom": {"Ba": [[1.889, 4.354, 8.004], [2.614, 6.729, 11.062], [11.256, 9.673, 6.149], [10.502, 1.664, 8.304], [7.118, 8.226, 5.643], [4.333, 10.345, 4.809], [4.68, 11.212, 10.715], [6.962, 5.796, 0.356], [10.703, 0.733, 1.975], [7.178, 4.117, 6.608], [9.316, 6.527, 8.662], [5.045, 1.025, 7.302], [6.898, 1.852, 1.794], [11.553, 10.012, 10.934], [1.845, 6.318, 5.247]], "Hf": [[10.556, 6.848, 0.386], [9.424, 4.333, 3.167], [1.814, 11.616, 8.265], [0.672, 4.642, 2.235], [5.076, 3.915, 9.803], [2.881, 8.794, 7.637], [3.791, 3.365, 0.816], [1.689, 2.086, 10.527], [8.19, 9.824, 2.408], [10.68, 4.431, 5.964], [7.494, 2.094, 9.836], [8.205, 10.658, 7.89], [8.058, 10.659, 11.024], [1.435, 8.566, 2.381], [10.051, 7.434, 3.552], [1.388, 1.82, 5.382], [4.237, 3.008, 4.35], [5.062, 9.185, 1.689], [4.038, 6.331, 2.697], [5.049, 6.525, 8.156], [10.79, 3.613, 11.412]], "La": [[2.501, 0.65, 2.273], [8.142, 0.832, 5.212]], "O": [[9.573, 11.607, 6.598], [6.801, 9.739, 0.693], [2.207, 3.395, 2.17], [3.87, 8.912, 0.111], [6.427, 9.521, 3.352], [4.649, 4.561, 7.859], [3.254, 1.097, 4.657], [7.166, 0.626, 11.288], [0.127, 8.135, 3.843], [3.088, 3.803, 10.598], [9.399, 11.109, 9.582], [1.186, 9.654, 8.504], [9.261, 3.074, 4.722], [4.314, 10.995, 2.212], [4.763, 8.238, 7.01], [0.374, 2.067, 0.256], [0.124, 2.948, 6.52], [5.158, 6.053, 10.076], [9.187, 7.918, 1.758], [5.668, 7.233, 2.087], [8.934, 8.923, 7.372], [8.369, 11.746, 3.081], [9.155, 9.123, 4.116], [7.081, 4.01, 9.482], [0.541, 7.969, 0.722], [9.286, 5.92, 4.669], [1.125, 10.47, 2.057], [0.838, 0.335, 9.922], [2.59, 1.705, 8.58], [9.383, 10.556, 0.794], [0.947, 0.21, 6.552], [5.897, 2.315, 5.148], [6.816, 10.957, 6.358], [10.074, 7.991, 10.651], [5.651, 3.449, 0.014], [9.576, 5.305, 11.294], [10.591, 5.923, 2.304], [0.623, 1.304, 3.714], [10.586, 3.411, 1.769], [3.614, 10.716, 8.086], [3.425, 8.36, 3.008], [4.449, 5.067, 4.147], [0.263, 3.396, 9.79], [3.982, 5.36, 1.016], [3.15, 1.466, 0.093], [9.325, 2.438, 10.689], [6.89, 6.439, 7.491], [11.654, 5.947, 6.762], [0.331, 5.246, 0.273], [7.739, 4.225, 2.29], [4.564, 2.402, 2.458], [2.661, 3.453, 5.566], [2.89, 6.913, 8.38], [2.178, 8.878, 5.867], [9.477, 4.127, 7.477], [5.418, 1.936, 9.532], [1.891, 6.29, 2.6], [7.76, 1.357, 8.038], [11.749, 4.519, 4.121], [6.866, 10.229, 9.428]]}}, "run_times": ["melt and quench on the learned potential PET-MAD-S 1.6 (with VASP's single points, to correct its pressure), 6 runs (98 to 103 atoms): 7,139 to 10,139 s each on 4 vCPUs (AMD EPYC).", "r²SCAN+rVV10 relaxation in VASP, 6 runs (98 to 103 atoms): 492 to 2,035 s each on 16 vCPUs (AMD EPYC, Intel Xeon).", "r²SCAN response to a field in VASP, 4 runs (98 atoms): 1,426 to 4,877 s each on 16 vCPUs (AMD EPYC, Intel Xeon).", "r²SCAN+rVV10 force constants in VASP, 4 runs (98 atoms): 925 to 1,430 s each on 16 vCPUs (AMD EPYC).", "r²SCAN+rVV10 elastic constants in VASP, 6 runs (98 to 103 atoms): 1,380 to 5,037 s each on 16 vCPUs (AMD EPYC).", "HSE06 levels in VASP, 4 runs (98 atoms): 413 to 526 s each on 16 vCPUs (AMD EPYC).", "r²SCAN optical spectrum in VASP, 4 runs (98 atoms): 828 to 1,921 s each on 16 vCPUs (AMD EPYC, Intel Xeon)."]}